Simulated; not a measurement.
{"formula": "HfSe3", "space_group": "P2_1/m", "property": "self-trapping of a carrier as a small polaron", "of": {"carrier": "electron"}, "method": {"name": "r²SCAN+rVV10 supercell at one k-point, searched from several distortions in PBEsol, with the carrier's self-interaction avoided by taking its energy from an orbital of the distorted, neutral cell and its forces from a run with a twentieth of it", "program": "VASP 6.6.1, with our DFT code for the permittivities", "known_error": "In 34 cases in oxides and halides, of which only three were free holes, it agreed with measurement on whether a carrier traps itself."}, "notes": ["A starting distortion around a single atom was calculated for Hf, and for no other element.", "The values leave out spin–orbit coupling.", "The remaining notes are on the crystal's structure and ground state.", "With spin–orbit coupling a gap in r²SCAN+rVV10 is usually too narrow, so it needn't be nearer the real one than the gap without."], "caution": "The crystal's structure or ground state is in some doubt; see the notes after the results.", "structure": {"cell": {"a": 5.404, "b": 3.726, "c": 9.464, "beta": 97.66}, "sites": [["Hf", "2e", 0.214, 0.25, 0.3435], ["Se", "2e", 0.047, 0.25, 0.8259], ["Se", "2e", 0.6117, 0.25, 0.8307], ["Se", "2e", 0.7372, 0.25, 0.4469]], "relaxed_in": "r²SCAN+rVV10", "starting_structure": "a calculated one from the Materials Project"}, "values": {"trapping_energy_eV": 0.0}, "ground_state": {"method": "r²SCAN+rVV10", "program": "our DFT code", "energy_above_hull_meV_per_atom": 0, "magnetic_order": "none"}, "notes_on_the_results": {"notes": ["The supercell has 48 atoms, and its images lie 10.3 Å apart. In that cell, at one mean-value k-point, away from Γ, VASP relaxed two starting distortions with PBEsol, in which none bound the electron, and then the likeliest of them with r²SCAN+rVV10. In r²SCAN+rVV10, at that k-point, the undistorted cell's lowest empty orbital is 87% on Se and 13% on Hf, counting only what lies within spheres about the atoms, which would miss much of it if it is s-like.", "No self-trapped electron was found. From the likeliest starting structure it spread too far to count as localised in both functionals, even when the forces that it exerts on the atoms were artificially increased. So the trapping energy is given as 0. A large polaron, wider than the cell, isn't ruled out.", "The remaining notes are on the crystal's structure and ground state.", "At its size, the gap in r²SCAN+rVV10 is typically 20 to 40% too narrow, by our tests, and can be under half the real one."]}, "run_times": {"this_property": ["Our DFT code, r²SCAN single point, 2 runs (8 atoms): 7 s (48 k-points) and 14 s (210 k-points) on 4 vCPUs (AMD EPYC).", "Our DFT code, r²SCAN single point with band energies (8 atoms, 126 k-points, bands at 191 k-points): 7 s on 16 vCPUs (AMD EPYC).", "Our DFT code, r²SCAN single point with band energies, 2 runs (8 atoms, 126 k-points): 10 s (bands at 19 k-points) and 12 s (bands at 24 k-points) on 4 vCPUs (AMD EPYC).", "Our DFT code, r²SCAN DFPT Γ-point phonons, permittivity and Born charges with their ground state (8 atoms, 126 k-points, 840-point k-mesh for the density and further k-points of its own for the field's response): 11 min on 16 vCPUs (AMD EPYC).", "pydefect, finite-size charge corrections: 3 s on 4 vCPUs (AMD EPYC)."]}}